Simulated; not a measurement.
{"formula": "TiVMnFe", "space_group": "P4mm", "property": "optical response and colour of a metal", "method": {"name": "r²SCAN", "program": "dft", "known_error": "In our tests on 21 metals, its reflectance near 633 nm missed the measured one by 4 percentage points in the median, but by 19 to 28 in copper, TiN and AuAl₂, and in an earlier test by 38 in VN."}, "notes": ["The spectrum is that of independent particles, without local fields or spin–orbit coupling. The free electrons' damping isn't calculated, but taken as 0.1 eV. The transitions between bands are smeared by 0.1 eV, and their lifetimes, which would smooth peaks and dips, are left out.", "A reflectance is a flat surface's at normal incidence, and the colour is that of its mirror reflection in daylight. They and ε are means over polarisations. The film is free-standing and has that mean ε, and the sunlight is AM1.5G. The sphere is far smaller than the wavelength, and a value for a range is a mean over photon energy. The dip is the lowest clear local minimum from 390 to 750 nm, and its place is only rough.", "These are the figures of the magnetic order that is given, and can change much with that order. The plasma energy and colour can be far off if the moments are false.", "The lowest plasmon is taken as the first energy at which ε₁ rises through zero with an ε₂ under 2, or under 5 if that zero is sharp. The strongest peak of energy loss can lie far higher. Over 8 eV ε₁ often grazes zero, so the plasmon can be many eV wide, and another zero could have counted. Its energy hasn't been tested against measurement.", "The remaining notes are on the crystal's structure and ground state.", "r²SCAN puts the magnetic metals Cr, Fe and Co too low in energy beside many of their compounds, so one that has been made can seem unstable, most of all where that element is among its competing phases.", "r²SCAN can give a metal moments that are too large, or that the real one lacks, and can choose the wrong order."], "structure": {"cell": {"a": 2.967, "c": 6.056}, "sites": [["Ti", "1a", 0, 0, 0], ["V", "1a", 0, 0, 0.5046], ["Mn", "1b", 0.5, 0.5, 0.2622], ["Fe", "1b", 0.5, 0.5, 0.7414]], "relaxed_in": "r²SCAN", "starting_structure": "a calculated one from the Alexandria database"}, "values": {"unscreened_plasma_energy_of_free_electrons_eV": 4.84, "least_unscreened_plasma_energy_over_polarisations_eV": 4.66, "polarisation_of_plasmon_and_onset": "along c", "lowest_plasmon_eV": 15.67, "interband_onset_eV": null, "reflectance_percent": {"450 nm": 49, "550 nm": 50, "633 nm": 50, "650 nm": 51}, "permittivity_at_633_nm": {"ε1": 3.3, "ε2": 19}, "dip_in_reflectance": {"wavelength_nm": 490, "reflectance_percent": 49}, "interband_ε2": {"0.5 eV": 51, "0.75 eV": 46, "1 eV": 31, "1.25 eV": 26, "1.5 eV": 23, "2 eV": 18, "3 eV": 19, "5 eV": 9.8}, "colour_CIELAB": {"L*": 76, "a*": 0, "b*": 0, "C*": 0}, "sunlight_absorbed_by_an_opaque_piece_percent": 43, "daylight_through_a_10_nm_film_percent": 23, "width_of_hyperbolic_range_eV": 0.0, "absorption_of_a_small_sphere_in_water_um2_per_um3": {"400 to 700 nm": 12, "700 to 1350 nm": 5.6}, "mean_interband_ε2_from_800_to_2500_nm": 34}, "ground_state": {"method": "r²SCAN", "program": "dft", "energy_above_hull_meV_per_atom": 61, "magnetic_order": "ferrimagnetic"}, "notes_on_the_results": {"notes": ["The free electrons' plasma energy is 4.84 eV (4.7 across c and 5.2 along c). The plasmon is given for light polarised along c, where the crystal conducts best. That polarisation's ε₁ first rises through zero at 1.61 eV, but with an ε₂ of 21 that is too damped to count as a plasmon. The lowest zero that is sharp, or has little loss, is the plasmon at 15.67 eV.", "Up to 8 eV, the mean ε₂ of the transitions between bands has local peaks of 23 at 3.9 eV and 4.2 at 7.5 eV. For light polarised along c, the ε₂ of the transitions between bands is already over 1 at 0.3 eV, the lowest energy that is looked at, so no onset is given. A clear window, in which it stays under 1 just above the plasmon, is looked for only where the plasmon lies under 5 eV.", "The absorption of a small sphere of it in water has no strong, clear peak between 0.5 and 5 eV, but rises to 47 μm² per μm³ by 5 eV. The sphere's plasmon needs ε₁ near −3.5 and a small ε₂.", "From 1.62 eV to 1.71 eV, ε₁ is negative for one polarisation and positive for another, and that is the widest of several such stretches. But to count as hyperbolic it has to be larger in size than ε₂ in both, and no such range is 0.05 eV wide. Within that stretch it comes nearest at 1.67 eV, where ε is −0.68 + 22i across c and 0.59 + 20i along c."]}, "run_times": {"this_property": ["r²SCAN single point with independent-particle optics (4 atoms, 3,872 k-points, 968-point k-mesh for the optics, 69 bands, k·p interpolation between the k-points, spin-polarised): 5.6 min on 4 vCPUs (Intel Xeon)."]}}